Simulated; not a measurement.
{"formula": "Ca2ZrSi4O12", "space_group": "P2_1/m", "property": "phonon spectrum", "method": {"name": "harmonic phonons by finite displacements in r²SCAN", "program": "The DFT code for the forces and phonopy 4.13 for the interpolation, with our own scripts for the force constants and sums", "known_error": "In our tests of r²SCAN on insulators without moments, the highest optical frequency at Γ, without any longitudinal shift, was typically 1.3% from the measured one (91 crystals) and the entropy at 298 K 1.2% (62), with nine in ten within about 6 and 4%, but one soft polar mode was 30% too low."}, "notes": ["The force constants are from frozen waves at 8 distinct wavevectors, on a superlattice that is at least 10 Å across.", "The LO–TO splitting is from Born charges and ε∞ found by perturbation theory with r²SCAN.", "The optical frequencies at Γ are without the shift of the longitudinal modes.", "The sums over the modes are given whether or not the crystal survives to each temperature, and leave out anharmonicity and thermal expansion.", "An instability between the calculated wavevectors could be missed, as could a weak one to a uniform strain.", "The Debye temperature is that of a Debye spectrum with the same mean frequency, and can lie far from the usual one, which rests on the sound waves.", "The dispersion's lines are in the reciprocal axes of the conventional cell, and run from Γ up to the wave that doubles the primitive cell. A point with * is interpolated, which is least sure for the lowest branches, and can make a real mode imaginary. At ζ = 0 the longitudinal modes have their shift for that direction. Only the lowest and the highest modes are listed, and … stands for the rest.", "Wavevectors q are in the reciprocal axes of the conventional cell.", "The remaining notes are on the crystal's structure and ground state.", "The gap in r²SCAN is typically 20 to 30% too narrow, by our tests."], "values": {"has_imaginary_modes": false, "highest_frequency_cm-1": 1199, "optical_frequencies_at_gamma_cm-1": [65, 80, 86, 90, 91, 121, 121, 122, 123, 126, 131, 138, 138, 141, 154, 155, 163, 167, 171, 173, 176, 176, 185, 185, 191, 198, 204, 208, 210, 212, 241, 244, 249, 250, 252, 256, 259, 268, 271, 277, 279, 280, 283, 295, 300, 312, 315, 336, 346, 350, 351, 352, 362, 369, 379, 381, 397, 401, 405, 410, 413, 421, 424, 425, 426, 444, 449, 462, 477, 482, 493, 499, 502, 530, 543, 566, 574, 582, 587, 608, 614, 654, 667, 681, 682, 780, 786, 897, 910, 912, 928, 939, 949, 949, 976, 982, 983, 987, 1017, 1021, 1026, 1034, 1039, 1054, 1055, 1077, 1102, 1117, 1125, 1136, 1136], "highest_longitudinal_frequency_at_gamma_cm-1": 1199, "frequencies_at_zone_boundary_cm-1": {"q = (0, 1/2, 0)": [45, 45, 52, 52, 85, 85, 89, 89, 118, 118, 122, 122, 126, 126, 130, 130, 150, 150, 153, 153, 169, 169, 172, 172, 186, 186, 192, 192, 204, 204, 217, 217, 220, 220, 243, 243, 250, 250, 267, 267, 269, 269, 284, 284, 288, 288, 297, 297, 309, 309, 345, 345, 350, 350, 362, 362, 372, 372, 394, 394, 407, 407, 411, 411, 420, 420, 430, 430, 455, 455, 478, 478, 494, 494, 502, 502, 538, 538, 571, 571, 586, 586, 611, 611, 667, 667, 683, 683, 783, 783, 904, 904, 934, 934, 947, 947, 976, 976, 983, 983, 1010, 1010, 1027, 1027, 1034, 1034, 1068, 1068, 1102, 1102, 1124, 1124, 1136, 1136], "q = (0, 0, 1/2)": [53, 75, 75, 78, 80, 87, 101, 103, 103, 108, 110, 123, 130, 131, 131, 133, 134, 146, 150, 151, 170, 172, 176, 181, 182, 195, 197, 199, 203, 215, 224, 225, 232, 232, 234, 237, 245, 248, 249, 251, 258, 260, 268, 271, 278, 278, 295, 312, 312, 322, 336, 340, 340, 345, 355, 358, 360, 376, 398, 408, 408, 409, 416, 429, 429, 443, 444, 451, 452, 453, 466, 471, 492, 497, 507, 509, 521, 552, 572, 579, 581, 594, 604, 605, 643, 653, 704, 716, 750, 771, 900, 906, 911, 930, 954, 956, 968, 975, 978, 989, 1005, 1009, 1024, 1025, 1027, 1040, 1045, 1064, 1079, 1081, 1122, 1145, 1162, 1189], "q = (1/2, 0, 1/2)": [56, 68, 79, 81, 95, 95, 100, 104, 108, 111, 120, 121, 134, 137, 144, 150, 154, 158, 165, 165, 167, 172, 179, 186, 187, 191, 198, 201, 205, 207, 215, 220, 220, 225, 228, 228, 246, 250, 256, 256, 261, 262, 263, 271, 283, 298, 298, 300, 307, 309, 313, 326, 327, 331, 353, 354, 355, 360, 384, 392, 404, 408, 413, 419, 426, 431, 432, 450, 453, 467, 472, 485, 487, 490, 496, 511, 538, 547, 580, 587, 593, 594, 608, 610, 639, 644, 691, 697, 753, 767, 886, 914, 914, 918, 925, 947, 949, 965, 973, 989, 1006, 1013, 1027, 1042, 1047, 1054, 1054, 1075, 1108, 1127, 1128, 1131, 1155, 1155], "q = (0, 1/2, 1/2)": [63, 63, 80, 80, 86, 86, 98, 98, 103, 103, 112, 112, 129, 129, 133, 133, 147, 147, 151, 151, 169, 169, 178, 178, 192, 192, 205, 205, 209, 209, 217, 217, 225, 225, 235, 235, 250, 250, 251, 251, 260, 260, 267, 267, 286, 286, 304, 304, 311, 311, 339, 339, 344, 344, 356, 356, 367, 367, 395, 395, 413, 413, 420, 420, 436, 436, 451, 451, 458, 458, 465, 465, 499, 499, 506, 506, 534, 534, 579, 579, 587, 587, 604, 604, 649, 649, 710, 710, 760, 760, 908, 908, 915, 915, 955, 955, 974, 974, 981, 981, 1009, 1009, 1021, 1021, 1034, 1034, 1055, 1055, 1082, 1082, 1130, 1130, 1178, 1178], "q = (1/2, 0, 0)": [66, 78, 85, 95, 100, 114, 117, 118, 120, 125, 126, 139, 140, 143, 144, 152, 152, 153, 155, 157, 164, 167, 171, 171, 182, 188, 189, 193, 203, 206, 210, 214, 216, 216, 232, 239, 243, 247, 252, 258, 259, 267, 272, 274, 274, 288, 292, 296, 305, 312, 315, 332, 338, 347, 350, 358, 360, 378, 387, 393, 401, 402, 414, 416, 423, 425, 428, 432, 449, 454, 454, 471, 481, 481, 484, 511, 542, 545, 565, 574, 588, 598, 620, 635, 652, 653, 684, 685, 774, 780, 899, 909, 913, 919, 937, 949, 952, 955, 977, 987, 987, 1007, 1028, 1035, 1050, 1057, 1060, 1064, 1116, 1118, 1133, 1135, 1139, 1164], "q = (1/2, 1/2, 1/2)": [66, 66, 75, 75, 90, 90, 103, 103, 120, 120, 123, 123, 136, 136, 146, 146, 156, 156, 163, 163, 174, 174, 176, 176, 182, 182, 196, 196, 215, 215, 222, 222, 224, 224, 233, 233, 238, 238, 256, 256, 259, 259, 264, 264, 296, 296, 299, 299, 303, 303, 317, 317, 340, 340, 341, 341, 360, 360, 390, 390, 410, 410, 416, 416, 434, 434, 438, 438, 456, 456, 472, 472, 496, 496, 504, 504, 541, 541, 586, 586, 594, 594, 608, 608, 642, 642, 694, 694, 759, 759, 897, 897, 916, 916, 938, 938, 956, 956, 983, 983, 1010, 1010, 1032, 1032, 1053, 1053, 1064, 1064, 1116, 1116, 1132, 1132, 1154, 1154], "q = (1/2, 1/2, 0)": [77, 77, 100, 100, 103, 103, 113, 113, 123, 123, 136, 136, 140, 140, 146, 146, 148, 148, 161, 161, 166, 166, 167, 167, 182, 182, 199, 199, 203, 203, 211, 211, 217, 217, 235, 235, 246, 246, 251, 251, 262, 262, 272, 272, 284, 284, 296, 296, 301, 301, 318, 318, 346, 346, 354, 354, 374, 374, 392, 392, 401, 401, 410, 410, 424, 424, 434, 434, 455, 455, 471, 471, 478, 478, 489, 489, 543, 543, 570, 570, 595, 595, 627, 627, 652, 652, 686, 686, 776, 776, 907, 907, 913, 913, 944, 944, 953, 953, 981, 981, 998, 998, 1032, 1032, 1055, 1055, 1060, 1060, 1117, 1117, 1134, 1134, 1152, 1152]}, "dispersion_cm-1": {"(ζ, 0, 0)": {"ζ = 0": [0, 0, 0, 65, 80, 86, 91, 93, 121, 121, 122, 124, 126, 131, 138, 138, 141, "…", 1117, 1125, 1135, 1136, 1150], "ζ = 1/4*": [58, 65, 72, 89, 93, 96, 107, 114, 114, 117, 117, 125, 126, 133, 134, "…", 1118, 1127, 1132, 1139, 1159], "ζ = 1/2": [66, 78, 85, 95, 100, 114, 117, 118, 120, 125, 125, 139, 140, 143, 144, "…", 1118, 1133, 1135, 1139, 1164]}, "(0, ζ, 0)": {"ζ = 0": [0, 0, 0, 69, 80, 86, 90, 91, 121, 122, 122, 123, 126, 131, 138, 140, 141, "…", 1102, 1122, 1125, 1136, 1136], "ζ = 1/4*": [23, 27, 46, 62, 72, 88, 89, 93, 120, 122, 122, 123, 126, 127, 136, "…", 1102, 1122, 1125, 1136, 1136], "ζ = 1/2": [45, 45, 52, 52, 85, 85, 89, 89, 118, 118, 122, 122, 126, 126, 130, 130, 150, 150, 153, 153, 169, 169, 172, 172, 186, 186, 192, 192, 204, 204, "…", 1034, 1034, 1068, 1068, 1102, 1102, 1124, 1124, 1136, 1136]}, "(0, 0, ζ)": {"ζ = 0": [0, 0, 0, 65, 80, 86, 91, 93, 121, 121, 122, 126, 131, 138, 138, 141, 141, "…", 1102, 1117, 1125, 1136, 1192], "ζ = 1/4*": [46, 51, 63, 78, 84, 91, 94, 97, 107, 112, 116, 117, 120, 138, 139, "…", 1089, 1119, 1138, 1151, 1191], "ζ = 1/2": [53, 75, 75, 78, 80, 87, 101, 103, 103, 108, 110, 123, 130, 131, 131, 133, "…", 1081, 1122, 1145, 1162, 1189]}}, "density_of_states": {"bin_width_cm-1": 100, "percent_of_modes": [6, 19, 17, 11, 13, 6, 5, 2, 0, 9, 7, 5]}, "mean_frequency_cm-1": 470, "mean_frequency_by_element_cm-1": {"Ca": 191, "Zr": 234, "Si": 601, "O": 492}, "debye_temperature_of_the_mean_frequency_K": 901, "widest_gap_cm-1": 98, "branch_groups": [{"branches": 78, "range_cm-1": [0, 557], "kinetic_energy_percent": {"O": 63, "Ca": 15, "Si": 14}}, {"branches": 8, "range_cm-1": [565, 671], "kinetic_energy_percent": {"O": 54, "Si": 44}}, {"branches": 2, "range_cm-1": [681, 716], "kinetic_energy_percent": {"Si": 54, "O": 46}}, {"branches": 2, "range_cm-1": [750, 788], "kinetic_energy_percent": {"Si": 76, "O": 24}}, {"branches": 24, "range_cm-1": [886, 1199], "kinetic_energy_percent": {"O": 72, "Si": 28}}], "zero_point_energy_meV_per_atom": 87.3, "vibrational_free_energy_meV_per_atom": {"50 K": 87, "100 K": 86, "200 K": 78, "298 K": 64, "600 K": -12, "1000 K": -164}, "vibrational_entropy_J_per_K_mol_atoms": {"50 K": 1.0, "100 K": 4.1, "200 K": 11.0, "298 K": 16.9, "600 K": 30.5, "1000 K": 42.2}, "isochoric_heat_capacity_J_per_K_mol_atoms": {"50 K": 2.4, "100 K": 6.9, "200 K": 13.1, "298 K": 16.7, "600 K": 21.8, "1000 K": 23.6}, "isochoric_specific_heat_at_298_K_J_per_g_K": 0.667, "mean_on_site_force_constant_N_per_m": {"Ca": 105, "Zr": 394, "Si": 766, "O": 331}, "rms_displacement_along_one_axis_at_298_K_Å": {"Ca": 0.093, "Zr": 0.067, "Si": 0.07, "O": 0.104}, "rms_displacement_along_one_axis_at_0_K_Å": {"Ca": 0.051, "Zr": 0.034, "Si": 0.041, "O": 0.061}, "rms_displacement_by_axis_at_298_K_Å": {"Ca": {"a": 0.091, "b": 0.091, "c": 0.097}, "Zr": {"a": 0.07, "b": 0.066, "c": 0.066}, "Si": {"a": 0.074, "b": 0.069, "c": 0.065}, "O": {"a": 0.103, "b": 0.103, "c": 0.104}}}, "structure": {"cell": {"a": 5.329, "b": 13.697, "c": 7.416, "beta": 109.05}, "sites": [["Ca", "2a", 0, 0, 0], ["Ca", "2e", 0.1673, 0.25, 0.3132], ["Zr", "2c", 0, 0, 0.5], ["Si", "4f", 0.4315, 0.6401, 0.8846], ["Si", "4f", 0.4338, 0.6381, 0.3199], ["O", "2e", 0.6301, 0.25, 0.6309], ["O", "2e", 0.6943, 0.25, 0.1917], ["O", "4f", 0.209, 0.5667, 0.3437], ["O", "4f", 0.2147, 0.5636, 0.7586], ["O", "4f", 0.2655, 0.1193, 0.5448], ["O", "4f", 0.2744, 0.1327, 0.1201], ["O", "4f", 0.402, 0.6266, 0.0952]], "relaxed_in": "r²SCAN", "starting_structure": "a calculated one from the Materials Project"}, "ground_state": {"method": "r²SCAN", "program": "dft", "energy_above_hull_meV_per_atom": 12, "magnetic_order": "none"}, "notes_on_the_results": {"notes": ["The zone's boundary is listed only where a wave doubles the cell. The softest mode there has 45% of its kinetic energy on O, 21% on Si, 19% on Zr and 15% on Ca, and moves the atoms mostly along a. O moves furthest."]}, "run_times": {"this_property": ["r²SCAN single point, 276 runs: from 18 s (38 atoms, 48 k-points) to 70 s (76 atoms, 24 k-points) on 16 vCPUs, summing to 3.2 h.", "r²SCAN DFPT permittivity and Born charges with their ground state (38 atoms, 20 k-points, further k-points of its own for the field's response): 41 s on 16 vCPUs (Intel Xeon).", "phonopy, phonon spectrum and thermal properties from given force constants (38 atoms): 30 s on 4 vCPUs (Intel Xeon).", "phonopy, phonon density of states from given force constants (38 atoms): 8 s on 4 vCPUs (Intel Xeon).", "phonopy, phonon dispersion from given force constants (38 atoms): 2 s on 4 vCPUs (Intel Xeon).", "Together these used 52 vCPU-hours."]}}